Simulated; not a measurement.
{"formula": "Hf5SnSb2", "space_group": "I4/mcm", "property": "electric field gradients and quadrupole couplings", "method": {"name": "r²SCAN", "program": "dft", "known_error": "In our tests on 74 crystals, 83 quadrupole couplings of various elements lay typically 10% from the measured ones, and within 25% four times in five, though small ones can be far off."}, "notes": ["The gradients are for atoms at rest. Vzz is the tensor's principal value of largest size. A coupling is the size of eQVzz/h, for the isotope's tabulated quadrupole moment Q (Stone, IAEA, INDC(NDS)-0833, 2021). A site's number counts its element's sites in the structure's order.", "Spin–orbit coupling is left out, which can move the gradients at and beside Hf, Sn and Sb. In our tests it moved some heavy elements' by next to nothing, and Bi's in Bi₂Se₃ by over half."], "caution": "Some of these results are doubtful; see the notes after them.", "structure": {"cell": {"a": 11.021, "c": 5.667}, "sites": [["Hf", "4b", 0, 0.5, 0.25], ["Hf", "16k", 0.0754, 0.2242, 0], ["Sn", "4a", 0, 0, 0.25], ["Sb", "8h", 0.1653, 0.6653, 0]], "relaxed_in": "r²SCAN", "starting_structure": "a guess, made by putting other elements into another crystal's structure, and relaxing or resizing it with learned potentials"}, "values": {"sites": {"Hf1": {"Vzz_1e21_V_per_m2": -9.18, "asymmetry": 0.0, "isotope": "177Hf", "quadrupole_coupling_size_MHz": 748, "highest_NQR_line_MHz": 160}, "Hf2": {"Vzz_1e21_V_per_m2": -8.75, "asymmetry": 0.05, "isotope": "177Hf", "quadrupole_coupling_size_MHz": 713, "highest_NQR_line_MHz": 153}, "Sn": {"Vzz_1e21_V_per_m2": 12.7, "asymmetry": 0.0}, "Sb": {"Vzz_1e21_V_per_m2": 15.6, "asymmetry": 0.39, "Vzz_axis": "along c", "isotope": "121Sb", "quadrupole_coupling_size_MHz": 205, "highest_NQR_line_MHz": 59.9}}}, "ground_state": {"method": "r²SCAN", "program": "dft", "energy_above_hull_meV_per_atom": 6, "magnetic_order": "none"}, "notes_on_the_results": {"notes": ["By Löwdin's projections, Sb's p orbital along the axis of Vzz holds 1.14 electrons, and the two across it 1.23 each on average. These counts move charge from anions to cations, so they compare only between sites with like neighbours, and to about 0.03 electron. In our tests an imbalance of under 0.2 electron followed the gradient poorly.", "At Hf1, Hf2 and Sn, a coarser mesh of k-points may change the gradient by up to a quarter, or by 0.04 × 10²¹ V/m² where it is small."]}, "run_times": {"this_property": ["r²SCAN single point with electric field gradients, 2 runs (16 atoms): 26 s (320 k-points) and 39 s (648 k-points) on 16 vCPUs (Intel Xeon).", "r²SCAN single point (16 atoms, 320 k-points): 37 s on 16 vCPUs (Intel Xeon).", "Together these used 27 vCPU-minutes."]}}